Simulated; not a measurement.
{"formula": "Ca3Al3NbSi2O14", "space_group": "P321", "property": "point defect", "of": {"defect": "O vacancy", "site": ["O", "2d", "1/3", "2/3", 0.7812]}, "method": {"name": "r²SCAN supercell at one k-point, searched from several starting structures in PBEsol, corrected for its size, and set against HSE06's band edges", "program": "VASP 6.6.1, with our DFT code for the band edges and the permittivity, and pydefect 0.10.1 for the correction", "known_error": "Seven anion vacancies' levels were 0.6 eV from measured ones on average; formation energies were 0.5 eV off for Schottky and Frenkel pairs, nearly all in halides, and a like calculation of neutral oxygen vacancies was 0.8 eV off."}, "notes": ["Only the nearest neighbours are listed, so longer bonds may be left out. In such a compound of Nb, HSE06's gap may be too wide as well as too narrow, and the levels' depths err with it. The edges' error also passes into the formation energies of charged states, and of those with a shallow or localised carrier.", "The remaining notes are on the crystal's structure and ground state.", "In a wide-gap oxide of Ti, V, Nb, Ta, Mo or W, the gap in r²SCAN is typically 0 to 15% below the measured edge of absorption, by our tests."], "caution": "Some of these results are doubtful; see the notes after them.", "values": {"host_band_gap_eV": 5.59, "stable_charges": [2, 0], "further_charges_may_be_stable": true, "transition_levels": [{"charges": "+2/0", "above_valence_band_eV": 3.91, "below_conduction_band_eV": 1.68}], "formation_energy_with_fermi_level_at_valence_band_top_eV": {"+2": -5.88, "+1": -1.47, "0": 1.94}, "formation_energy_with_fermi_level_in_mid_gap_eV": -0.28, "growth_for_these_energies": {"favours_the_defect": "most", "chemical_potentials_from_elements_at_0_K_eV": {"O": -3.86}, "in_equilibrium_with": ["the phases into which the crystal would decompose, in its place", "solid Al₂O₃ from the Materials Project", "solid Ca₂Nb₂O₇ from the Materials Project", "solid CaNb₂O₄ from the Materials Project", "solid Ca₂AlNbO₆ from Alexandria"]}, "opposite_growth": {"chemical_potentials_from_elements_at_0_K_eV": {"O": -1.1}, "in_equilibrium_with": ["the phases into which the crystal would decompose, in its place", "O₂ gas at 1000 K and 1 bar"], "adds_to_formation_energy_eV": 2.76}, "capture_of_a_carrier": {"charge_before": 0, "captures": "hole", "zero_phonon_line_eV": 3.42, "relaxation_energy_eV": 1.59, "mean_phonon_energy_meV": 67, "huang_rhys_factor": 23.6, "classical_barrier_to_nonradiative_capture_eV": 0.53, "emission_peak_if_radiative_eV": 1.83, "emission_width_at_300_K_eV": 0.83}}, "structure": {"cell": {"a": 8.011, "c": 4.911}, "sites": [["Ca", "3e", 0.4232, 0, 0], ["Al", "3f", 0.7435, 0, 0.5], ["Nb", "1a", 0, 0, 0], ["Si", "2d", "1/3", "2/3", 0.4558], ["O", "2d", "1/3", "2/3", 0.7812], ["O", "6g", 0.0905, 0.2269, 0.7579], ["O", "6g", 0.155, 0.6835, 0.3197]], "relaxed_in": "r²SCAN", "starting_structure": "a calculated one from the Materials Cloud three-dimensional crystals database, as copied in the data set Massive Atomic Diversity"}, "ground_state": {"method": "r²SCAN", "program": "our DFT code", "energy_above_hull_meV_per_atom": 17, "magnetic_order": "none"}, "notes_on_the_results": {"notes": ["Charges from +2 to 0 were calculated, in a supercell of 69 atoms whose images lie 9.4 Å apart. There, at one mean-value k-point, away from Γ, VASP relaxed eight defect structures with PBEsol, and then, with r²SCAN, the best at each charge that the defect held. A relaxation stops, often at its first step in the second functional, once it is predicted to gain under 4 meV more in the first or 8 meV in the second, and that gain is counted. One that runs out of steps may have up to 50 meV left. The size correction (after Kumagai and Oba) uses a static permittivity of 14.0 to 17.0 by axis. Of three sites it is on the one that is lowest at a charge of +2, by 0.76 and 1.25 eV in PBEsol. Its other charges were started only there, and on another site its levels may differ.", "Aligned by the mean electrostatic potential, HSE06's valence-band top lies 0.77 eV below r²SCAN's, and its conduction-band bottom 0.39 eV above r²SCAN's, whose gap is 4.43 eV with the supercell's settings. Unless it is said below, a deep level stays put while those edges move, so its depth changes by that edge's shift.", "The level (+2/0) takes more than one electron at once (negative U), and there the charge +1 lies 0.49 eV higher.", "At a charge of +2, one Si atom nearby moves 1.3 Å away from the site, and then has 4 O at 1.60 to 1.70 Å. At a charge of 0, its nearest Si (at first 1.60 Å away) moves about 0.15 Å inwards.", "These energies put the crystal 17 meV per atom above its competing phases of other formulas, which is within the functional's error, so it is taken as level with them, which narrows the chemical potentials' range or fixes them.", "At a charge of 0 the defect can capture a hole from the valence-band top, which frees 3.42 eV. The atoms then move, by 3.2 amu^½ Å in mass-weighted distance, and give 1.59 eV to phonons, so the emission peaks at 1.83 eV. Of that relaxation, 0.52 eV is the correction for the cell's size, mostly for the ions' polarisation beyond it. The motion and its forces are only those within the cell. By the forces that set off that motion, the phonons' mean energy is 67 meV, and so the Huang–Rhys factor is 24. That makes the band 0.77 eV wide at half its height in the cold, and 0.83 eV at 300 K. The two states' parabolas cross 0.53 eV up, which is the classical barrier to capture without light. Any error in HSE06's gap passes into these energies. This capture is at the level (+1/0), 3.42 eV above the valence-band top and 2.18 eV below the conduction-band bottom. That isn't among the levels above, since the state at a charge of +1 misses being stable by 0.49 eV where it comes nearest. In that state, with one unpaired electron and 46% of the atoms' spin on one Si, its nearest Si (at first 1.60 Å away) moves about 0.1 Å outwards. Stiff modes rule the phonons' mean energy, so the Huang–Rhys factor is a lower bound. The hole is taken from its band's edge, though by this method it first traps itself in this crystal, by 1.19 eV, which would lower the zero-phonon line by as much. In our tests in GaN, this method's emission peaks were 0.15 to 0.9 eV too low.", "No run was made at a negative charge, since the search stops where PBEsol shows no level of the defect's own for more electrons, so such a state isn't ruled out.", "O₂ is taken as no richer than at 1000 K and 1 bar, and all else is at 0 K. With the Fermi level less than 2.94 eV above the valence-band top its energy is below zero, so it would form until it had pushed the Fermi level back."]}, "run_times": {"this_property": ["Our DFT code, r²SCAN single point (23 atoms, 36 k-points): 12 s on 4 vCPUs (AMD EPYC).", "Our DFT code, HSE06 single point with band energies (23 atoms, 36 k-points, bands at 5 k-points): 79 s on 16 vCPUs (AMD EPYC).", "Our DFT code, r²SCAN single point with band energies (23 atoms, 72 k-points, bands at 4 k-points): 16 s on 4 vCPUs (AMD EPYC).", "Our DFT code, r²SCAN DFPT Γ-point phonons, permittivity and Born charges with their ground state (23 atoms, 36 k-points, further k-points of its own for the field's response): 42 s on 16 vCPUs (AMD EPYC).", "pydefect, finite-size charge corrections, 10 runs: 2 to 3 s each on 4 vCPUs (AMD EPYC), summing to 25 s.", "Its runs, timed or not, include those on the perfect crystal, and any on an element, but not those behind its hull of competing phases."]}}